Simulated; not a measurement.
{"formula": "CaAgSn2", "space_group": "Cmcm", "property": "relaxed structure and formation energy", "method": {"name": "r²SCAN", "program": "dft", "known_error": "On alloys and other crystals with few anions or none in our tests, it missed measured formation enthalpies by 0.05 eV per atom and volumes by 1.5% on average. Its competing phases and elements may have used any of our builds. Put on one zero, their energies agreed within 0.13 meV per atom in nine of ten, but about one magnetic run in fifty ended in another state."}, "notes": ["A learned potential took the relaxation's first steps, and DFT finished it. No distortion of lower symmetry was looked for, except any that an order of spins or orbitals brings, so the crystal may be unstable against one.", "The values with spin–orbit coupling rest on a further run, with no atom moved. All the others leave it out.", "The hull is built from a list of measured and predicted phases of these elements, in the same method. Most of those were relaxed by a learned potential and then loosely by DFT, which in a few left the potential's cell as it was.", "In our tests the cohesive energies of 22 transition metals missed by 0.4 eV per atom on average, and a compound carries its elements' errors in proportion.", "The states at the Fermi level are averaged over about 0.1 eV.", "The formation energy is relative to fcc Ca, fcc Ag and grey Sn.", "r²SCAN puts grey tin, the reference for Sn, about 0.1 eV per atom too far below white tin, the metal (against the real difference in Mehl et al., arXiv:2010.07168). So a metal's formation energy can be about 0.1 eV too high for each Sn atom, as our fit to measured intermetallics also finds, with a wide scatter. That changes its energy above the hull only where elemental Sn is a competing phase."], "caution": "Some of these results are doubtful; see the notes after them.", "values": {"formation_energy_eV_per_atom": -0.36, "energy_above_hull_meV_per_atom": 64, "cohesive_energy_eV_per_atom": 3.23, "band_gap_eV": 0.0, "states_at_fermi_level_per_eV_per_atom": 0.36, "unenhanced_sommerfeld_coefficient_mJ_per_K2_per_mol_of_atoms": 0.84, "density_g_per_cm3": 6.38, "volume_Å3_per_atom": 25.07, "magnetic_order": "none", "formation_energy_with_spin_orbit_eV_per_atom": -0.36, "band_gap_with_spin_orbit_eV": 0.0, "states_at_fermi_level_with_spin_orbit_per_eV_per_atom": 0.35, "dimensions_of_bonding": 3, "is_polar": false, "nearest_neighbours_Å": {"Ag–Sn": 2.9, "Ca–Sn": 3.22}, "neighbours": {"Ca": "10 Sn (4 at 3.22, 4 at 3.67 and 2 at 3.79 Å) and 3 Ag (1 at 3.25 and 2 at 3.51 Å)", "Ag": "6 Sn (4 at 2.90 and 2 at 2.99 Å) and 3 Ca (1 at 3.25 and 2 at 3.51 Å)", "Sn": "3 Ag (2 at 2.90 and 1 at 2.99 Å), 2 Sn at 3.02 and 3.03 Å and 5 Ca (2 at 3.22, 2 at 3.67 and 1 at 3.79 Å)"}, "lowest_mixture_of_other_formulas": [{"formula": "CaAgSn", "space_group": "Imm2", "share_of_atoms": 0.75, "formation_energy_eV_per_atom": -0.566, "structure_is_by_analogy": true}, {"formula": "Sn", "share_of_atoms": 0.25}], "energy_above_that_mixture_meV_per_atom": 64}, "structure": {"cell": {"a": 4.649, "b": 11.763, "c": 7.335}, "sites": [["Ca", "4c", 0, 0.0784, 0.25], ["Ag", "4c", 0, 0.8022, 0.25], ["Sn", "8f", 0, 0.3741, 0.0445]], "relaxed_in": "r²SCAN", "before_relaxation": {"source": "a calculated one from the Alexandria database", "space_group": "Cmcm", "cell": {"a": 4.699, "b": 11.773, "c": 7.39}, "sites": [["Ca", "4c", 0, 0.0791, 0.25], ["Ag", "4c", 0, 0.8027, 0.25], ["Sn", "8f", 0, 0.3734, 0.0435]]}}, "notes_on_the_results": {"notes": ["In a separate calculation of its elastic constants at 0 K, a strain lowered the structure's energy, so it came out mechanically unstable. These values are for it undistorted.", "Another structure of this formula, one from Alexandria in space group I4/mmm, lies 13 meV per atom above the crystal.", "No moments survive from a start with parallel spins."]}, "run_times": {"relaxation_and_ground_state": ["The learned potential PET-MAD, first guess at the structure, which DFT may not use (8 atoms): 12 s on 4 vCPUs (AMD EPYC).", "r²SCAN single point, 4 runs (8 atoms): from 11 s (162 k-points, light settings) to 28 s (540 k-points) on 4 vCPUs (AMD EPYC), summing to 69 s.", "r²SCAN relaxation, 2 runs (8 atoms): 9 s (192 k-points, 6 steps) and 17 s (540 k-points, 5 steps) on 16 vCPUs (AMD EPYC).", "r²SCAN single point with band energies (8 atoms, 240 k-points, bands at 172 k-points): 13 s on 16 vCPUs (AMD EPYC).", "r²SCAN single point with density of states (8 atoms, 108 k-points, 864-point k-mesh for the density of states): 15 s on 16 vCPUs (AMD EPYC).", "r²SCAN+SOC single point with density of states (8 atoms, 108 k-points, 864-point k-mesh for the density of states): 27 s on 16 vCPUs (AMD EPYC).", "Together these used 27 vCPU-minutes."]}}